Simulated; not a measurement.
{"formula": "CePtBi", "space_group": "F-43m", "property": "phonon spectrum", "method": {"name": "harmonic phonons by finite displacements in r²SCAN+rVV10", "program": "The DFT code for the forces and phonopy 4.13 for the interpolation, with our own scripts for the force constants and sums", "known_error": "In our tests of r²SCAN on magnetic insulators, mostly with a U, the highest optical frequency at Γ, without any longitudinal shift, was typically 1% from the measured one and at worst 35% (17 crystals), and the entropy, which lacks the spins' part, up to 22% too low (4)."}, "notes": ["The force constants are from frozen waves at 4 distinct wavevectors, on a superlattice that is at least 9 Å across.", "Its magnetic state has less symmetry than its space group, as has any distortion that comes with it, which can split modes, and where it makes two kinds of one named point, the softer is listed.", "The band gap in r²SCAN+rVV10 is too small for Born charges, so the LO–TO splitting is left out near Γ, and the top of each band of modes may be too low. So may the highest frequency, and any gap between the bands may be too wide or not be real.", "On a superlattice under 10 Å across the displacements may be off by 5% or more, since it has few of the long waves on which they rest.", "The sums over the modes are given whether or not the crystal survives to each temperature, and leave out anharmonicity, thermal expansion and the spins' part.", "An instability between the calculated wavevectors could be missed, as could a weak one to a uniform strain.", "The Debye temperature is that of a Debye spectrum with the same mean frequency, and can lie far from the usual one, which rests on the sound waves.", "The dispersion's lines are in the reciprocal axes of the conventional cell, and run from Γ up to the wave that doubles the primitive cell. A point with * is interpolated, which is least sure for the lowest branches, and can make a real mode imaginary. On a superlattice under 10 Å across, a low mode with * can be off by half or more, as one was in our test of HfVGe. The moments make some equivalent directions unlike. Each line is only one of those, and its indices don't say which. Without the LO–TO splitting, its longitudinal modes may be too low at ζ = 0, and any interpolated point is less sure.", "The vibrations are calculated without spin–orbit coupling, which can shift them with such heavy atoms.", "The remaining notes are on the crystal's structure and ground state.", "r²SCAN leaves the 4f electron of trivalent Ce at the Fermi level, which can make an insulator a metal. A partly filled 4f shell has several states in r²SCAN, and a calculation can end in one that is up to 0.1 eV per atom above the lowest.", "r²SCAN+rVV10 can choose the wrong magnetic order, or give one to a crystal that really has none."], "caution": "Some of these results are doubtful; see the notes after them.", "structure": {"cell": {"a": 6.831}, "sites": [["Ce", "4a", 0, 0, 0], ["Pt", "4c", 0.25, 0.25, 0.25], ["Bi", "4b", 0.5, 0.5, 0.5]], "relaxed_in": "r²SCAN+rVV10", "starting_structure": "a calculated one from the Materials Project"}, "values": {"has_imaginary_modes": false, "highest_frequency_cm-1": 152, "optical_frequencies_at_gamma_cm-1": [97, 97, 97, 138, 138, 138], "frequencies_at_zone_boundary_cm-1": {"L": [56, 56, 75, 98, 98, 100, 130, 130, 145], "X": [64, 64, 69, 77, 77, 79, 144, 144, 152]}, "dispersion_cm-1": {"(ζ, 0, 0)": {"ζ = 0": [0, 0, 0, 97, 97, 97, 138, 138, 138], "ζ = 1/4*": [23, 23, 43, 94, 94, 98, 134, 140, 140], "ζ = 1/2*": [43, 43, 70, 89, 89, 95, 133, 142, 143], "ζ = 3/4*": [57, 57, 77, 80, 81, 81, 144, 144, 145], "ζ = 1": [64, 64, 69, 77, 77, 79, 144, 144, 152]}, "(ζ, ζ, 0)": {"ζ = 0": [0, 0, 0, 97, 97, 97, 138, 138, 138], "ζ = 1/4*": [32, 37, 56, 92, 94, 99, 133, 139, 141], "ζ = 1/2*": [55, 58, 74, 81, 96, 101, 130, 138, 146], "ζ = 3/4*": [63, 68, 69, 72, 83, 96, 139, 142, 150], "ζ = 1": [64, 64, 69, 77, 77, 81, 144, 144, 151]}, "(ζ, ζ, ζ)": {"ζ = 0": [0, 0, 0, 97, 97, 97, 138, 138, 138], "ζ = 1/8*": [23, 23, 36, 94, 97, 97, 137, 137, 140], "ζ = 1/4*": [41, 41, 65, 90, 97, 97, 134, 134, 143], "ζ = 3/8*": [53, 53, 76, 94, 98, 98, 131, 131, 144], "ζ = 1/2": [56, 56, 75, 98, 98, 100, 130, 130, 145]}}, "density_of_states": {"bin_width_cm-1": 10, "percent_of_modes": [0, 0, 1, 1, 3, 10, 10, 14, 10, 14, 4, 0, 1, 15, 17, 0]}, "mean_frequency_cm-1": 97, "mean_frequency_by_element_cm-1": {"Ce": 124, "Pt": 75, "Bi": 91}, "debye_temperature_of_the_mean_frequency_K": 185, "widest_gap_cm-1": 26, "branch_groups": [{"branches": 6, "range_cm-1": [0, 103], "kinetic_energy_percent": {"Pt": 46, "Bi": 43, "Ce": 12}}, {"branches": 3, "range_cm-1": [129, 152], "kinetic_energy_percent": {"Ce": 77, "Bi": 14}}], "zero_point_energy_meV_per_atom": 18.0, "vibrational_free_energy_meV_per_atom": {"50 K": 17, "100 K": 9, "200 K": -21, "298 K": -63, "600 K": -237, "1000 K": -527}, "vibrational_entropy_J_per_K_mol_atoms": {"50 K": 8.1, "100 K": 20.5, "200 K": 36.3, "298 K": 45.9, "600 K": 63.2, "1000 K": 75.9}, "isochoric_heat_capacity_J_per_K_mol_atoms": {"50 K": 13.9, "100 K": 21.0, "200 K": 23.9, "298 K": 24.4, "600 K": 24.8, "1000 K": 24.9}, "isochoric_specific_heat_at_298_K_J_per_g_K": 0.135, "mean_on_site_force_constant_N_per_m": {"Ce": 134, "Pt": 71, "Bi": 112}, "rms_displacement_along_one_axis_at_298_K_Å": {"Ce": 0.075, "Pt": 0.094, "Bi": 0.077}, "rms_displacement_along_one_axis_at_0_K_Å": {"Ce": 0.033, "Pt": 0.036, "Bi": 0.031}}, "ground_state": {"method": "r²SCAN+rVV10", "program": "dft", "energy_above_hull_meV_per_atom": 0, "magnetic_order": "antiferromagnetic"}, "notes_on_the_results": {"notes": ["With so small a gap the electrons are smeared by 0.15 eV, as a metal's are, which can put some of them across it.", "The zone's boundary is listed only where a wave doubles the cell. The softest mode there has 72% of its kinetic energy on Pt, 14% on Bi and 14% on Ce, and moves the atoms mostly across the wavevector. Pt moves furthest.", "The forces are those of its calculated antiferromagnetic order at 0 K.", "The remaining notes are on the crystal's structure and ground state.", "In our tests on intermetallic compounds and pnictides of trivalent Ce, HSE06 closed so narrow a gap in about half, and widened it in most others. So the gap in r²SCAN+rVV10 can be too wide as well as too narrow, and the crystal may be a metal."]}, "run_times": {"this_property": ["r²SCAN+rVV10 single point, 18 runs (spin-polarised): from 72 s (6 atoms, 864 k-points) to 11 min (12 atoms, 432 k-points) on 16 vCPUs (AMD EPYC), summing to 2.1 h.", "phonopy, phonon spectrum and thermal properties from given force constants (3 atoms): 2 s on 4 vCPUs (AMD EPYC).", "phonopy, phonon density of states from given force constants (3 atoms): 2 s on 4 vCPUs (AMD EPYC).", "phonopy, phonon dispersion from given force constants (3 atoms): 2 s on 4 vCPUs (AMD EPYC).", "Together these used 33 vCPU-hours."]}}